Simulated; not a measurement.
{"formula": "Mg5MnS6", "space_group": "C2/m", "property": "refractive index and optical absorption", "method": {"name": "r²SCAN by independent particles, moved to HSE06's gap, without excitons, local fields, phonons or spin–orbit coupling", "program": "dft", "known_error": "We have no test on magnets, and in our tests on 54 other crystals with direct gaps over 1.2 eV, it missed the refractive index measured below the gap by 3% on average."}, "notes": ["In a magnet one shift for all transitions is crude, and those within an ion's own shell, which colour many such crystals, are missing.", "The onsets share the error of HSE06's gap. In our tests on eight chalcogenides of divalent manganese, HSE06 missed the measured gap by 0.3 eV on average, and was about 1 eV too narrow in the one oxide.", "The remaining notes are on the crystal's structure and ground state.", "r²SCAN can choose the wrong magnetic order, or give one to a crystal that really has none."], "caution": "The crystal's structure or ground state is in some doubt; see the notes after the results.", "structure": {"cell": {"a": 6.372, "b": 11.037, "c": 6.371, "beta": 109.47}, "sites": [["Mg", "2a", 0, 0, 0], ["Mg", "4g", 0, 0.3338, 0], ["Mg", "4h", 0, 0.1668, 0.5], ["Mn", "2d", 0, 0.5, 0.5], ["S", "4i", 0.2499, 0, 0.7498], ["S", "8j", 0.25, 0.3333, 0.7499]], "relaxed_in": "r²SCAN", "starting_structure": "a calculated one from the Alexandria database"}, "values": {"refractive_index_at_long_wavelengths": 2.27, "electronic_permittivity": 5.17, "refractive_index_at_589_nm": 2.35, "birefringence_at_long_wavelengths": 0.003, "birefringence_at_589_nm": 0.005, "abbe_number": 23, "onset_of_direct_absorption_at_1_per_μm_eV": 3.69, "onset_above_band_gap_eV": 0.24, "onset_of_direct_absorption_at_10_per_μm_eV": 4.54, "direct_absorption_at_589_nm_per_μm": 0, "efficiency_of_an_ideal_solar_cell_0.5_μm_thick_by_direct_absorption_percent": 0.6}, "ground_state": {"method": "r²SCAN", "program": "dft", "energy_above_hull_meV_per_atom": 13, "magnetic_order": "antiferromagnetic"}, "notes_on_the_results": {"notes": ["Every transition is moved up by 0.67 eV, which makes the least direct gap 3.46 eV, as in HSE06. That is also its band gap.", "The transition across r²SCAN's least direct gap is weak: its Kane energy 2|p|²/m is 0.02 eV, as a mean over polarisations. The first transition at that point whose mean Kane energy is 1 eV or more lies 1.97 eV higher.", "Some polarisation reaches 1 per μm at 3.64 eV, and at 3.75 eV all of them do, a spread of 0.11 eV. The first polarisation lies at 45° from c and the last at 44° from b, 84° apart.", "Up to 10 eV, the mean ε₂, smoothed, has peaks of 0.32 at 3.9 eV and 12 at 7.5 eV.", "The remaining notes are on the crystal's structure and ground state.", "Without a U, the gap in r²SCAN of a compound with moments on an open d shell can be several times too narrow."]}, "run_times": {"this_property": ["HSE06 single point with band energies (24 atoms, 24 k-points, bands at 7 k-points, spin-polarised): 83 s on 16 vCPUs (AMD EPYC).", "r²SCAN single point with independent-particle optics, 2 runs (24 atoms, 96 k-points, spin-polarised): 85 s (1 k-point for the optics, 52 empty bands) and 27 min (94 empty bands) on 16 vCPUs (AMD EPYC).", "Together these used 8.0 vCPU-hours."]}}